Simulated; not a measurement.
{"formula": "TiCrAlC", "space_group": "P-3m1", "property": "orbital make-up of the electronic states", "method": {"name": "r²SCAN, with Löwdin's projections of the states", "program": "our DFT code", "known_error": "In our tests on 61 crystals, our DFT code and VASP agreed within 0.05 eV on a centre and 1 point on a share nine times in ten, but another choice of orbitals often changes a share by 10 to 60% of itself, and typically moves a centre by 0.1 eV, or by 0.3 for an early metal's d and 0.7 for a metal's p."}, "notes": ["Our DFT code projects the states on free atoms' orbitals, made orthogonal by Löwdin's method, and our own script averages over energy, so counts and shares are approximate.", "A shell's centre is the mean energy of the middle 80% of its filled states, over all its element's atoms, and its marks are the means around their 10% and 90% points. Its count includes its share of the bonds, so a formally empty shell has one too.", "Energies are from the Fermi level, and states are counted down to −17 eV. A shell may have gaps between its marks, so its centre is a mean and needn't be a level. Weight in a distant band can pull a mark far out, and the centre too.", "Densities of states are of both spins, and are converged to about 5%, except beside narrow peaks and in dips. Those at the Fermi level are averaged over about 0.1 eV, so beside a steep edge they take in its tail.", "The rest of the states lies in shells that aren't named, such as most elements' outer s, or in no orbital, as between the atoms. Most metals' empty p shells aren't projected on, so their neighbours' counts and shares take in part of that weight.", "The remaining notes are on the crystal's structure and ground state.", "r²SCAN puts the magnetic metals Cr, Fe and Co too low in energy beside many of their compounds, so one that has been made can seem unstable, most of all where that element is among its competing phases.", "r²SCAN can give a metal moments that are too large, or that the real one lacks, and can choose the wrong order."], "caution": "The crystal's structure or ground state is in some doubt; see the notes after the results.", "structure": {"cell": {"a": 2.961, "c": 13.175}, "sites": [["Ti", "2d", "1/3", "2/3", 0.0892], ["Cr", "2d", "1/3", "2/3", 0.4204], ["Al", "2d", "1/3", "2/3", 0.7363], ["C", "1a", 0, 0, 0], ["C", "1b", 0, 0, 0.5]], "relaxed_in": "r²SCAN", "starting_structure": "a calculated one from the Open Quantum Materials Database"}, "values": {"filled_shells": {"Ti 3d": {"electrons_per_atom": 2.9, "centre_eV": -2.39, "lower_mark_eV": -6.5, "upper_mark_eV": -0.6}, "Cr 3d": {"electrons_per_atom": 5.1, "centre_eV": -2.5, "lower_mark_eV": -6.1, "upper_mark_eV": -0.5}, "Al 3p": {"electrons_per_atom": 2.3, "centre_eV": -3.17, "lower_mark_eV": -7.1, "upper_mark_eV": -1.1}, "C 2p": {"electrons_per_atom": 3.3, "centre_eV": -4.15, "lower_mark_eV": -6.0, "upper_mark_eV": -2.3}}, "states_at_the_fermi_level_per_eV_per_atom": 0.4, "mean_states_per_eV_per_atom_in_ranges_from_the_fermi_level": {"−1.5 to 0 eV": 0.62, "−0.3 to 0 eV": 0.36, "0 to 0.3 eV": 0.49, "0 to 1.5 eV": 0.64}, "shares_at_the_fermi_level_percent": {"Cr 3d": 57, "Ti 3d": 28, "Al 3p": 7, "C 2p": 4, "the rest": 4}, "states_at_the_fermi_level_per_eV_per_atom_of_its_element": {"Ti 3d": 0.45, "Cr 3d": 0.92, "Al 3p": 0.11, "C 2p": 0.069}}, "ground_state": {"method": "r²SCAN", "program": "our DFT code", "energy_above_hull_meV_per_atom": 178, "magnetic_order": "antiferromagnetic"}, "notes_on_the_results": {"notes": ["Within 1.5 eV of the Fermi level the density of states, per eV and atom and averaged over about 0.1 eV, is highest (0.98) at −1.40 eV. It stays above half of that from −1.68 to −0.38 eV, which reaches beyond those 1.5 eV. Within 1.5 eV of the Fermi level it is lowest (0.35) at −0.20 eV.", "The remaining notes are on the crystal's structure and ground state.", "In its magnetic order, a distortion strains the crystal by up to 0.6% and shifts atoms by up to 0.03 Å, which is averaged out in the structure that is given."]}, "run_times": {"this_property": ["Our DFT code, r²SCAN single point with density of states (16 atoms, 1,008 k-points, 6,292-point k-mesh for the density of states, spin-polarised): 7.2 min on 16 vCPUs (Intel Xeon)."]}}